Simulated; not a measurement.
{"formula": "GeAs4Se7", "space_group": "P-3m1", "property": "refractive index and optical absorption", "method": {"name": "r²SCAN+rVV10 by independent particles, moved to HSE06's gap, without excitons, local fields, phonons or spin–orbit coupling", "program": "dft", "known_error": "In our tests on 54 crystals with direct gaps over 1.2 eV, it missed the refractive index measured below the gap by 3% on average, while Abbe numbers were about a quarter too high, and absorption near the edge was often only half the measured."}, "notes": ["Local fields would lower the index and the absorption most for light polarised perpendicular to its layers. In our tests on four layered semiconductors, that index less the one within the layers was 0.2 to 0.6 too high, so a large birefringence may be half the real one, and a small one many times too small or of the wrong sign."], "caution": "Some of these results are doubtful; see the notes after them.", "values": {"refractive_index_at_long_wavelengths": 5.63, "electronic_permittivity": 31.7, "refractive_index_at_589_nm": 6.21, "refractive_index_at_589_nm_by_polarisation": {"across c": 5.5, "along c": 7.8}, "birefringence_at_long_wavelengths": 0.607, "birefringence_at_589_nm": 2.297, "abbe_number": null, "onset_of_direct_absorption_at_1_per_μm_eV": 0.86, "onset_above_band_gap_eV": 0.13, "onset_of_direct_absorption_at_10_per_μm_eV": 1.16, "direct_absorption_at_589_nm_per_μm": 70, "efficiency_of_an_ideal_solar_cell_0.5_μm_thick_by_direct_absorption_percent": 22.2}, "structure": {"cell": {"a": 3.799, "c": 21.96}, "sites": [["Ge", "1a", 0, 0, 0], ["As", "2d", "1/3", "2/3", 0.1562], ["As", "2d", "1/3", "2/3", 0.4207], ["Se", "1b", 0, 0, 0.5], ["Se", "2c", 0, 0, 0.2211], ["Se", "2d", "1/3", "2/3", 0.6451], ["Se", "2d", "1/3", "2/3", 0.9245]], "relaxed_in": "r²SCAN+rVV10", "starting_structure": "a calculated one from the Alexandria database"}, "ground_state": {"method": "r²SCAN+rVV10", "program": "dft", "energy_above_hull_meV_per_atom": 59, "magnetic_order": "none"}, "notes_on_the_results": {"notes": ["Every transition is moved up by 0.20 eV, which makes the least direct gap 0.74 eV, as in HSE06. That is also its band gap.", "The transition across r²SCAN+rVV10's least direct gap, at A, is weak: its Kane energy 2|p|²/m is 0.38 eV, as a mean over polarisations (0.00 across c and 1.1 along c). The first transition at that point whose mean Kane energy is 1 eV or more lies 0.38 eV higher.", "Up to 8 eV, the mean ε₂, smoothed, has peaks of 52 at 2.4 eV and 2.9 at 7.1 eV.", "Light of 589 nm lies above the direct gap, so the index there is the real part of a complex one, which we haven't tested and which can change fast with the wavelength. The mean index doesn't rise from 656 nm to 486, where it is 6.14 and 4.85, so it has no Abbe number.", "Sunlight (AM1.5G) offers 58.6 mA/cm² above the band gap of 0.74 eV, of which a film 500 nm thick on a mirror, with no reflection at its front, absorbs 53.0. With only the radiative loss of a perfect absorber with that gap, a film's efficiency would be 22.2%.", "Spin–orbit coupling, which is left out, narrows the band gap by 0.05 eV, and may move the onsets by as much.", "The onsets share the error of HSE06's gap. In our tests on 27 semiconductors to which it gave under 1 eV, HSE06 missed the measured gap by 0.2 eV on average.", "The remaining notes are on the crystal's structure and ground state.", "At its size, the gap in r²SCAN+rVV10 is typically 20 to 40% too narrow, by our tests, and can be under half the real one."]}, "run_times": {"this_property": ["HSE06 single point with band energies (12 atoms, 98 k-points, bands at 5 k-points): 2.2 min on 16 vCPUs (AMD EPYC).", "r²SCAN+rVV10 single point with independent-particle optics, 2 runs (12 atoms, 144 k-points): 44 s (1 k-point for the optics, 18 empty bands) and 8.3 min (52 empty bands) on 4 vCPUs (AMD EPYC).", "Together these used 71 vCPU-minutes."]}}